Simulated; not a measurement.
{"formula": "Ba2YVO6", "space_group": "Fm-3m", "property": "lattice thermal conductivity", "of": {"temperature_K": 600}, "method": {"name": "the phonons' Boltzmann equation with three-phonon, four-phonon and isotope scattering, and wave-like tunnelling between branches, on forces from r²SCAN", "program": "The DFT code, phono3py 4.13 and FourPhonon 1.3, with our own scripts for the force constants", "known_error": "In our tests near 300 K, some in PBEsol, crystals that were too anharmonic for this method or had imaginary modes came out at 0.3 to 4 times the measured value."}, "notes": ["The crystal is taken as perfectly ordered, and any mixing of its elements on one kind of site, as in a solid solution, would usually lower the conductivity, and greatly if their masses differ widely.", "Wavevectors q are in the reciprocal axes of the conventional cell.", "The remaining notes are on the crystal's structure and ground state.", "The gap in r²SCAN is typically 20 to 30% too narrow, by our tests."], "caution": "Some of these results are doubtful; see the notes after them.", "values": {"conductivity_W_per_m_K": null}, "structure": {"cell": {"a": 8.254}, "sites": [["Ba", "8c", 0.25, 0.25, 0.25], ["Y", "4a", 0, 0, 0], ["V", "4b", 0.5, 0.5, 0.5], ["O", "24e", 0.2708, 0, 0]], "relaxed_in": "r²SCAN", "starting_structure": "a calculated one from the Alexandria database"}, "ground_state": {"method": "r²SCAN", "program": "dft", "energy_above_hull_meV_per_atom": 99, "magnetic_order": "none"}, "notes_on_the_results": {"notes": ["The conductivity isn't settled, since at 600 K the calculated widths of its phonons are on average 10.2% of their frequencies, and we trust this perturbation theory only up to 8%. The fitted force constants give no imaginary phonon.", "The solution itself came to 2.33 W/(m K), as a mean over directions. That and the figures below may be far off, and count as no values. In our tests, crystals that were too anharmonic mostly came out at 0.4 to 0.9 times their measured conductivities, but CuI at 4 times. The force constants were fitted to the forces in 52 randomly displaced supercells, with Born charges found by perturbation theory with r²SCAN.", "The heat capacity is 2.80 MJ/(m³ K). In displacements as large as classical thermal motion's, the cubic forces are 20% of the harmonic ones. The strongest bonds set that figure, which says little of a loosely held atom. Over all the modes, most of which carry little heat, the phonons' widths are on average 10.2% of their frequencies. Four-phonon collisions make 23% of the scattering of those that carry the heat.", "Half of the heat is carried by phonons below 90 cm⁻¹, and nine tenths below 222, in a spectrum that reaches 773. Half is carried by free paths of over 2.3 nm, in modes that hold 2.9% of the heat capacity. Half is carried by phonons that are faster than 3.1 km/s, and half by those that live longer than 1.1 ps. These medians follow whichever modes still carry the heat, so more scattering can raise them.", "By frequency, in steps of 50 cm⁻¹ from zero, the shares of the heat are 32, 19, 15, 19, 6 and 3%, with 4% above 300. By branch, counted from the lowest at each wavevector, the first 6 carry 15, 15, 20, 1, 2 and 2%, and the other 24 together 46%.", "These are the 8 modes with the largest shares of the heat on this mesh of 729 wavevectors, each with its number of equivalent wavevectors, its frequency, speed and lifetime, and their joint share: branch 3 at q = (1/9, 1/9, 1/9), ×8, 49 cm⁻¹, 5.8 km/s, 9.2 ps, 11.6%; branch 1 at q = (1/9, 1/9, 1/9), ×8, 29 cm⁻¹, 3.4 km/s, 9.1 ps, 3.9%; branch 2 at q = (1/9, 1/9, 1/9), ×8, 29 cm⁻¹, 3.4 km/s, 9.1 ps, 3.9%; branch 1 at q = (2/9, 0, 0), ×6, 31 cm⁻¹, 3.1 km/s, 12 ps, 3.0%; branch 2 at q = (2/9, 0, 0), ×6, 31 cm⁻¹, 3.1 km/s, 12 ps, 3.0%; branch 3 at q = (2/9, 0, 0), ×6, 57 cm⁻¹, 5.6 km/s, 3.6 ps, 3.0%; branch 3 at q = (2/9, 2/9, 0), ×12, 74 cm⁻¹, 4.3 km/s, 2.8 ps, 2.3%; branch 1 at q = (2/9, 2/9, 0), ×12, 42 cm⁻¹, 2.9 km/s, 6.0 ps, 2.2%. The modes nearest Γ also stand for the longer waves that the mesh misses, so their shares, and those of the lowest frequencies, depend on the mesh. The four-phonon rates are sampled at random, so the lifetime and share of a mode that is scattered mostly that way can be far off.", "It would be 23% higher without four-phonon scattering, the same with one isotope of each element, and the same by relaxation times, which treat every collision as resisting the flow. Tunnelling between modes gives 32% of it, or 0.75 W/(m K), which is left out of the shares of the heat above. Our own correction for the longest sound waves, which phono3py's mesh samples poorly, gives 9% of the conductivity. In grains of 100 nm, whose walls scatter every phonon, it is 2.13 W/(m K), or 91% as much. That includes 0.76 W/(m K) of tunnelling, which was calculated again with the walls' scattering added to the modes' widths. Of the heat in those grains, tunnelling aside, half is carried below 133 cm⁻¹ and nine tenths below 231, and the lowest three branches carry 43%. Tunnelling isn't calculated again for the mean values without four-phonon scattering and with one isotope of each element, but is held at 0.75 W/(m K).", "By the fitted force constants, the lowest optical mode at Γ is 93 cm⁻¹, with 100% of its kinetic energy on O; and the lowest mode of the waves that double the cell, at X, is 75 cm⁻¹, moving the atoms mostly across the wavevector, with 91% of its kinetic energy on Ba. A mode can be low because its atoms are heavy, so these shares needn't show which atom is held most loosely.", "At 600 K its phonons are strongly damped. Heat then also shifts their frequencies, which is left out, and can change the value by a third or more.", "A separate calculation of its harmonic spectrum, by frozen waves, found no imaginary mode at its own wavevectors."]}, "run_times": {"this_property": ["Drawing of randomly displaced supercells: 1 s on 4 vCPUs (AMD EPYC).", "r²SCAN single point, 30 runs: from 6 s to 23 s (both of those: 50 atoms, 9 k-points) on 16 vCPUs, summing to 5.5 min.", "r²SCAN single point, 26 runs: from 10 s (30 atoms, 12 k-points) to 18 s (40 atoms, 12 k-points) on 4 vCPUs (AMD EPYC), summing to 5.9 min.", "r²SCAN DFPT permittivity and Born charges with their ground state (10 atoms, 5×5×5 k-mesh, further k-points of its own for the field's response): 17 s on 4 vCPUs (AMD EPYC).", "phono3py and FourPhonon, phonon Boltzmann transport with three-phonon scattering and randomly sampled four-phonon processes, after a fit of force constants to given forces (10 atoms, 729 three-phonon q-points): 44 s on 16 vCPUs (Intel Xeon).", "Together these used 2.1 vCPU-hours."]}}